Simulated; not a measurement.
{"property": "binding energies and charge levels of a defect pair", "host": "β-Ga₂O₃", "formula": "Ga2O3", "space_group": "C2/m", "defect": "Ge on a site of Ga next to Zr on a site of Ga", "symbol": "Ge_Ga–Zr_Ga", "method": "The defects' values and the gaps are calculated by DFT, and not measured. The main ones are the hybrid HSE06's, with PBE0's and r²SCAN's beside them where those were obtained. The program is the DFT code, a plane-wave PAW code, at 420 eV, with one mean-value k-point in each supercell. In every functional the cell is held at r²SCAN's lattice, and the host's sites and the distances between them are r²SCAN's. At each charge r²SCAN relaxed many starts in the small cell (sites, bonds made or broken, spins and random moves), and the best of those in the main cell. HSE06 then relaxed the best few at the charges that might be stable, with further starts where a carrier might settle on one atom. PBE0, whose gap is wider, relaxed HSE06's lowest states again. Charged cells have Kumagai and Oba's correction (Phys. Rev. B 89, 195205), by our own code, with the static permittivity. Band edges are the perfect crystal's in the same functional, a hybrid's from a coarse mesh plus r²SCAN's change to a fine one, and they aren't shifted to the measured gap. As a check of the size, r²SCAN's lowest structures were relaxed again in the large cell. There is no spin–orbit coupling, dispersion term or vibrational energy. Each run's spin is collinear and fixed. Open shells with no net spin were tried only on dangling bonds in a covalent crystal, or where some moments had turned over by themselves. Holes on separate anions were mostly tried only with parallel spins, so their net spin is undecided.", "known_error": "Against 60 measured levels of pairs, most of them in Si and none a deep one in an oxide, this method's HSE06 missed by 0.09 eV on average and by at most 0.42, so close levels or spins may be in the wrong order, and 14 of the 60 came out metastable or at or beyond a band's edge. Against 18 measured binding energies HSE06 missed by 0.21 eV on average and by at most 0.74, nearly always binding too strongly. Other functionals' values weren't checked against measurements. Levels in wide-gap oxides and nitrides are probably less sure, since they move with the share of exact exchange. The large cell moved about 95% of r²SCAN's levels and bindings by 0.09 eV or less, though it tends to move a layered host's further. Searching 61 defects again, with three times the random moves, found a lower state in HSE06 for 5 of them, by 0.2 to 0.5 eV, and at 7 of 183 stable charges.", "definitions": "The two parts are nearest neighbours of their kinds of site, and an interstitial lies beside its partner or on an atom beside it. A binding energy is the separate parts' energy less the pair's, so it's positive where they attract. At a fixed charge the parts share it in the cheapest way that their counted states allow, which may leave a hole (h⁺) or an electron (e⁻) to the crystal. At a given Fermi level each has its own stable charge, and electrons come and go at that level. A neutral defect is the lowest of its neutral state and its charged ones with their carriers given to the crystal, at the band's edge or self-trapped. Each charge has the lowest sites, shape and spin that were found for it, so a level may join states on unlike sites. Levels are thermodynamic. Stable charges, structures and unlabelled values are HSE06's. A level at or just beyond an edge is of a localised state, and may lie inside the real gap, above all where HSE06's is too narrow. Another functional's values are for the same charges, from its own valence band, and may lie outside its own gap. They're left out where no such state was obtained in it, or its lowest isn't counted. A state isn't counted if a carrier has over 30% of its weight spread on the far half of the atoms, so shallow, hydrogen-like levels are missing, and such a donor or acceptor shows as charged across the gap. Nor is one in which the host breaks down at an extreme charge, by joining its anions with more holes than the parts bring or by further atoms leaving their sites, though most that have a milder charge's shape do count, as do most pairs with v_O at +2. Such states weren't searched in full. A state's energy is its cell's less the perfect cell's, with its electrons exchanged at the valence band's top and no reservoir for its atoms. Its nearest atoms are in Å from its middle. An atom's moment is the spin in its share of the cell, which can be a neighbour's dangling bond's. A small v is a vacancy.", "band_gap_eV": {"HSE06": 4.18, "PBE0": 4.9, "r2SCAN": 3.03}, "binding_energies": {"at_fixed_charge": [{"reaction": "Ge_Ga(+1) + Zr_Ga(+1) → Ge_Ga–Zr_Ga(+2)", "binding_eV": {"HSE06": -0.32, "PBE0": -0.32, "r2SCAN": -0.31, "r2SCAN_in_the_large_cell": -0.31}}], "by_fermi_level_in_HSE06": [{"fermi_level": "the host's own trapped hole's", "reaction": "Ge_Ga(+1) + Zr_Ga(+1) → Ge_Ga–Zr_Ga(+2)", "binding_eV": {"HSE06": -0.32}}, {"fermi_level": "mid-gap", "reaction": "Ge_Ga(+1) + Zr_Ga(+1) → Ge_Ga–Zr_Ga(+2)", "binding_eV": {"HSE06": -0.32}}, {"fermi_level": "the conduction band's bottom", "reaction": "Ge_Ga(+1) + Zr_Ga(+1) → Ge_Ga–Zr_Ga(+2)", "binding_eV": {"HSE06": -0.32}}], "between_neutral_defects_in_HSE06": {"binding_eV": {"HSE06": -0.32}, "with_their_carriers_in_the_crystal": ["Ge_Ga–Zr_Ga(+2)", "Ge_Ga(+1)", "Zr_Ga(+1)"]}, "further_apart_in_r2SCAN": {"charge": 2, "about": "Some pairings beyond nearest neighbours, on the nearest pair's kinds of site, each relaxed once at its spin, with no search. A negative energy means that it's bound more strongly.", "pairings": [{"sites_apart_Å": 4.47, "energy_above_the_nearest_pair_eV": {"r2SCAN": -0.05}}]}}, "stable_charges_in_HSE06": [2], "charge_transition_levels": [], "levels_at_or_just_beyond_an_edge_in_HSE06": [{"transition": "(+2/0)", "above_valence_band_eV": {"HSE06": 4.19, "PBE0": 4.58, "r2SCAN": 3.31, "r2SCAN_in_the_large_cell": 3.3}, "below_conduction_band_in_HSE06_eV": -0.01, "below_conduction_band_in_PBE0_eV": 0.32}], "parts_alone": {"Ge_Ga": {"stable_charges_in_HSE06": [1], "charge_transition_levels": []}, "Zr_Ga": {"stable_charges_in_HSE06": [1], "charge_transition_levels": []}}, "states": [{"method": "HSE06", "charge": 2, "stable_for_fermi_levels_eV": [0.0, 4.18], "net_spin_μB": 0, "structure": "One Ge lies on a 4-fold site of Ga, with 4 O at 1.75 to 1.78 Å. One Zr lies on a 6-fold site of Ga, with 6 O at 1.99 to 2.24 Å. Those two atoms are 3.57 Å apart.", "energy_eV": {"HSE06": -923.726}, "of_which_Kumagai_Oba_correction_eV": 0.8, "nearest_atoms": ["Ge 0.75 -0.78 -1.42", "Zr -0.75 0.78 1.42", "O 0.28 -0.77 -3.10", "O 1.68 -2.23 -1.12", "O 1.67 0.69 -1.11", "O -0.54 -0.76 -0.19", "O -1.10 2.38 2.55", "O -1.08 -0.87 2.53", "O 1.27 0.75 1.66", "O -2.71 0.72 0.64", "O -0.60 2.29 -0.11"], "next_state_found": {"method": "HSE06", "higher_by_eV": {"HSE06": 0.09}, "net_spin_μB": 0, "structure": "One Zr lies on a 6-fold site of Ga, with 6 O at 2.00 to 2.17 Å. One Ge lies on a 4-fold site of Ga, with 4 O at 1.74 to 1.77 Å. Those two atoms are 3.44 Å apart."}}, {"method": "HSE06", "charge": 1, "stable_for_fermi_levels_eV": null, "net_spin_μB": 1, "structure": "One Ge lies on a 6-fold site of Ga, with 6 O at 1.86 to 2.35 Å. One Zr lies on a 6-fold site of Ga, with 6 O at 2.03 to 2.18 Å. Those two atoms are 3.18 Å apart. Its largest moments, in μB, are 0.32 on Ge.", "energy_eV": {"HSE06": -919.051}, "of_which_Kumagai_Oba_correction_eV": 0.268}, {"method": "HSE06", "charge": 0, "stable_for_fermi_levels_eV": null, "net_spin_μB": 0, "structure": "One Ge lies on a 6-fold site of Ga, with 4 O at 1.91 to 2.33 Å. One Zr lies on a 6-fold site of Ga, with 6 O at 1.92 to 2.28 Å. Those two atoms are 3.05 Å apart.", "energy_eV": {"HSE06": -915.341}, "of_which_Kumagai_Oba_correction_eV": 0}], "search": {"charges_tried": [-2, -1, 0, 1, 2], "r2SCAN_relaxations_in_the_small_cell": 379, "r2SCAN_relaxations_in_the_main_cell": 28, "HSE06_relaxations": 8}, "host_crystal": {"lattice": "relaxed in r²SCAN", "primitive_cell_Å": ["0.0000 3.0389 0.0000", "-1.3883 0.0000 5.6397", "6.1273 -1.5195 0.0024"], "atoms_Å": ["Ga 0.7000 0.0000 1.6630", "Ga 4.0390 1.5195 3.9792", "Ga 3.9246 0.0000 1.0480", "Ga 0.8144 1.5195 4.5941", "O 1.1667 0.0000 3.4363", "O 3.5723 1.5195 2.2059", "O 2.0360 0.0000 0.3591", "O 2.7030 1.5195 5.2830", "O 5.0319 0.0000 4.2674", "O -0.2929 1.5195 1.3748"], "static_permittivity_in_r2SCAN_xx_yy_zz": [10.2, 10.4, 12.2], "supercells": {"small": {"atoms": 80, "nearest_image_Å": 9.5}, "main": {"atoms": 170, "nearest_image_Å": 12.6, "matrix": [[-2, -2, -1], [-4, 1, 0], [1, -1, -2]], "k_point": [0.23, -0.188, -0.083]}, "large": {"atoms": 340, "nearest_image_Å": 16.3}}}, "notes_on_the_results": {"notes_with_values_in_HSE06_unless_they_name_another_method": ["In HSE06 the host traps a hole by itself, 0.24 eV from the band's edge, so a further one that a defect holds no more than 0.05 eV deeper isn't counted."]}, "run_times": ["search of many r²SCAN relaxations, four at a time, in the small cell, 9 runs (80 atoms): 870 to 1,764 s each on 16 vCPUs (AMD EPYC).", "r²SCAN relaxation, in the main cell, 30 runs: 52 to 323 s each on 8 vCPUs (AMD EPYC, Intel Xeon).", "HSE06 band edges, in the primitive cell (10 atoms): 16 s on 32 vCPUs (AMD EPYC).", "r²SCAN band edges, in the primitive cell, 2 runs (10 atoms): 4 to 44 s each on 32 vCPUs (AMD EPYC).", "HSE06 relaxation, in the main cell, 9 runs: 7 to 16 s each on one H100.", "r²SCAN relaxation, in the large cell: 58 s on 32 vCPUs (AMD EPYC).", "r²SCAN relaxation, in the large cell, 2 runs: 6 s each on one H100.", "PBE0 relaxation, in the main cell, 3 runs: 6 to 7 s each on one H100.", "PBE0 band edges, in the primitive cell (10 atoms): 13 s on 32 vCPUs (AMD EPYC)."]}